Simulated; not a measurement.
{"formula": "CuPO4", "space_group": "P2_1/c", "property": "spin–orbit splittings at the band edges", "method": {"name": "r²SCAN with spin–orbit coupling", "program": "dft", "known_error": "In our tests on 11 semiconductors with no atom heavier than tellurium, r²SCAN's split-off energies were typically 5% under the measured ones (in Carrier and Wei, arXiv:cond-mat/0403409), while its gaps are usually too narrow, and its spin splittings have had only one test against measurement (Sakano et al., arXiv:1205.3005)."}, "notes": ["The bands, and so the gap, were made self-consistent with spin–orbit coupling, with no atom moved.", "The crystal has an inversion, which with time reversal keeps every level twofold, so no band's spins are split.", "Coordinates of k are in the reciprocal axes of the conventional cell."], "caution": "The crystal's structure or ground state is in some doubt; see the notes after the results.", "structure": {"cell": {"a": 4.644, "b": 8.533, "c": 7.673, "beta": 117.66}, "sites": [["Cu", "2a", 0, 0, 0], ["Cu", "2d", 0.5, 0, 0.5], ["P", "4e", 0.1395, 0.1775, 0.6878], ["O", "4e", 0.1322, 0.1408, 0.2069], ["O", "4e", 0.1742, 0.6263, 0.9908], ["O", "4e", 0.2056, 0.1122, 0.889], ["O", "4e", 0.4451, 0.1377, 0.6651]], "relaxed_in": "r²SCAN", "starting_structure": "a calculated one from the Materials Project"}, "values": {"r²SCAN_gap_without_the_coupling_eV": 0.49, "r²SCAN_gap_with_the_coupling_eV": 0.49, "valence_top_at": "zone-boundary point k = (0.5, 0, 0)", "conduction_bottom_at": "Γ", "valence_spin_splitting_meV": 0, "valence_spin_splitting_coefficient_α_eV_Å": 0, "conduction_spin_splitting_meV": 0, "conduction_spin_splitting_coefficient_α_eV_Å": 0}, "ground_state": {"method": "r²SCAN", "program": "dft", "energy_above_hull_meV_per_atom": 89, "magnetic_order": "none"}, "notes_on_the_results": {"notes": ["Without the coupling, neither edge is a threefold level that lies clear of the other bands, so no split-off energy is given.", "The remaining notes are on the crystal's structure and ground state.", "Another structure of this formula, one built by analogy with a form of AuPO₄, in space group C2/c, lies 15 meV per atom below the crystal.", "In r²SCAN, a gap as narrow as this crystal's is often half the real one, or less."]}, "run_times": {"this_property": ["r²SCAN+SOC single point with band energies (24 atoms, 60 k-points, with a search for the band edges over many further k-points): 49 s on 16 vCPUs (Intel Xeon)."]}}